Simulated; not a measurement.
{"series": "A free film of polar orthorhombic (Pca2₁) HfO2 with (010) faces, 4 layers of cations thick, bare", "what_changes": "the strain", "about": "These values are gathered from the members' own records, and the series may have further members that aren't given here. A pair of members is compared in the methods that have both. The methods disagree on it if two put it in opposite orders, each by more than any stated margin, and it's otherwise too close to tell if one is within that margin. Signs are counted likewise. A percentage is null where the mean size is within the margin. Agreement between methods doesn't show that they're right.", "quantities": [{"quantity": "the mean surface energy of its two faces, in J/m²", "methods_and_checks": ["Single points, in VASP unless another code is named, on r²SCAN+rVV10 structures that the learned potential PET-MAD searched, at 0 K with static nuclei. One-shot HSE06 is HSE06's energy and levels on r²SCAN+rVV10's orbitals, without self-consistency. r²SCAN+rVV10's bare surface energies, as means over Wulff shapes, against 17 measured on oxides, nearly all by calorimetry on powders: 28% off on average (our mark is 25%), and 7 are too large in size; the changes between them are 79% off (mark 50%), and 37 of 49 go the right way. This missed our marks. The measurements disagree too: monoclinic ZrO2 has 3.45 J/m² by its heat of solution (Radha et al., 2009), and 1.93 by that of adsorbing water (Drazin and Castro, 2015). r²SCAN+rVV10's shifts of the outer atoms, against 18 from diffraction on TiO2, Al2O3, MgO and ZnO: 64% off on average (our mark is 40%), and 12 are too large in size; 16 of 18 have the right sign. This missed our marks. A search with twice the effort, from another seed, found a lower form, by over 0.02 J/m², in 0 of 40 bare films that keep their phase. The largest gain was 0.00 J/m², or 0% of their mean surface energy. The records give the forms so found, but a film with no such start may have missed as much."], "members": [{"member": "at its crystal's own lattice", "note": "A film that we count as having left this phase is 0.41 J/m² lower in r²SCAN+rVV10. Any faces with which it leaves its phase are passed over, so its faces needn't be those that it has at other thicknesses.", "r²SCAN+rVV10": 2.313, "r²SCAN": 2.065, "PBEsol": 1.901, "LDA": 2.117, "one-shot HSE06": 1.917, "HSE06": 1.911}, {"member": "with its lattice free", "note": "It isn't the lowest form, as even at the crystal's own lattice a film that we count as having left this phase lies 0.38 J/m² lower in r²SCAN+rVV10.", "r²SCAN+rVV10": 2.286, "r²SCAN": 2.032, "PBEsol": 1.874, "LDA": 2.104, "one-shot HSE06": 1.884, "HSE06": 1.879}], "agreement": {"margin": 0.02, "all methods": {"on_each_member's_sign": {"agree": 2, "disagree": 0}, "on_each_pair's_order": {"agree": 0, "disagree": 0, "too_close_to_tell": 1}}, "r²SCAN against r²SCAN+rVV10": {"on_each_member's_sign": {"agree": 2, "disagree": 0}, "on_each_pair's_order": {"agree": 1, "disagree": 0}, "mean_difference": -0.251, "mean_absolute_difference_as_percent_of_the_mean_size": 10.9, "mean_absolute_difference_in_changes_between_members_as_percent_of_their_mean_size": 22.2}, "PBEsol against r²SCAN+rVV10": {"on_each_member's_sign": {"agree": 2, "disagree": 0}, "on_each_pair's_order": {"agree": 1, "disagree": 0}, "mean_difference": -0.412, "mean_absolute_difference_as_percent_of_the_mean_size": 17.9, "mean_absolute_difference_in_changes_between_members_as_percent_of_their_mean_size": 0.0}, "LDA against r²SCAN+rVV10": {"on_each_member's_sign": {"agree": 2, "disagree": 0}, "on_each_pair's_order": {"agree": 0, "disagree": 0, "too_close_to_tell": 1}, "mean_difference": -0.189, "mean_absolute_difference_as_percent_of_the_mean_size": 8.2, "mean_absolute_difference_in_changes_between_members_as_percent_of_their_mean_size": 51.9}, "one-shot HSE06 against r²SCAN+rVV10": {"on_each_member's_sign": {"agree": 2, "disagree": 0}, "on_each_pair's_order": {"agree": 1, "disagree": 0}, "mean_difference": -0.399, "mean_absolute_difference_as_percent_of_the_mean_size": 17.4, "mean_absolute_difference_in_changes_between_members_as_percent_of_their_mean_size": 22.2}, "HSE06 against r²SCAN+rVV10": {"on_each_member's_sign": {"agree": 2, "disagree": 0}, "on_each_pair's_order": {"agree": 1, "disagree": 0}, "mean_difference": -0.405, "mean_absolute_difference_as_percent_of_the_mean_size": 17.6, "mean_absolute_difference_in_changes_between_members_as_percent_of_their_mean_size": 18.5}}}, {"quantity": "the film's energy over the compound's usual crystal, in meV per cation", "methods_and_checks": ["Single points, in VASP unless another code is named, on r²SCAN+rVV10 structures that the learned potential PET-MAD searched, at 0 K with static nuclei. One-shot HSE06 is HSE06's energy and levels on r²SCAN+rVV10's orbitals, without self-consistency. r²SCAN+rVV10's bare surface energies, as means over Wulff shapes, against 17 measured on oxides, nearly all by calorimetry on powders: 28% off on average (our mark is 25%), and 7 are too large in size; the changes between them are 79% off (mark 50%), and 37 of 49 go the right way. This missed our marks. The measurements disagree too: monoclinic ZrO2 has 3.45 J/m² by its heat of solution (Radha et al., 2009), and 1.93 by that of adsorbing water (Drazin and Castro, 2015). r²SCAN+rVV10's shifts of the outer atoms, against 18 from diffraction on TiO2, Al2O3, MgO and ZnO: 64% off on average (our mark is 40%), and 12 are too large in size; 16 of 18 have the right sign. This missed our marks. A search with twice the effort, from another seed, found a lower form, by over 0.02 J/m², in 0 of 40 bare films that keep their phase. The largest gain was 0.00 J/m², or 0% of their mean surface energy. The records give the forms so found, but a film with no such start may have missed as much."], "members": [{"member": "at its crystal's own lattice", "note": "A film that we count as having left this phase is 0.41 J/m² lower in r²SCAN+rVV10. Any faces with which it leaves its phase are passed over, so its faces needn't be those that it has at other thicknesses.", "r²SCAN+rVV10": 994.7, "r²SCAN": 909.8, "PBEsol": 840.7, "LDA": 918.0, "one-shot HSE06": 859.4, "HSE06": 857.5}, {"member": "with its lattice free", "note": "It isn't the lowest form, as even at the crystal's own lattice a film that we count as having left this phase lies 0.38 J/m² lower in r²SCAN+rVV10.", "r²SCAN+rVV10": 983.6, "r²SCAN": 896.1, "PBEsol": 829.8, "LDA": 912.7, "one-shot HSE06": 845.8, "HSE06": 844.0}], "agreement": {"margin": 4.0, "all methods": {"on_each_member's_sign": {"agree": 2, "disagree": 0}, "on_each_pair's_order": {"agree": 1, "disagree": 0}}, "r²SCAN against r²SCAN+rVV10": {"on_each_member's_sign": {"agree": 2, "disagree": 0}, "on_each_pair's_order": {"agree": 1, "disagree": 0}, "mean_difference": -86.2, "mean_absolute_difference_as_percent_of_the_mean_size": 8.7, "mean_absolute_difference_in_changes_between_members_as_percent_of_their_mean_size": 23.4}, "PBEsol against r²SCAN+rVV10": {"on_each_member's_sign": {"agree": 2, "disagree": 0}, "on_each_pair's_order": {"agree": 1, "disagree": 0}, "mean_difference": -154.0, "mean_absolute_difference_as_percent_of_the_mean_size": 15.6, "mean_absolute_difference_in_changes_between_members_as_percent_of_their_mean_size": 1.8}, "LDA against r²SCAN+rVV10": {"on_each_member's_sign": {"agree": 2, "disagree": 0}, "on_each_pair's_order": {"agree": 1, "disagree": 0}, "mean_difference": -73.8, "mean_absolute_difference_as_percent_of_the_mean_size": 7.5, "mean_absolute_difference_in_changes_between_members_as_percent_of_their_mean_size": 52.3}, "one-shot HSE06 against r²SCAN+rVV10": {"on_each_member's_sign": {"agree": 2, "disagree": 0}, "on_each_pair's_order": {"agree": 1, "disagree": 0}, "mean_difference": -137.0, "mean_absolute_difference_as_percent_of_the_mean_size": 13.8, "mean_absolute_difference_in_changes_between_members_as_percent_of_their_mean_size": 22.5}, "HSE06 against r²SCAN+rVV10": {"on_each_member's_sign": {"agree": 2, "disagree": 0}, "on_each_pair's_order": {"agree": 1, "disagree": 0}, "mean_difference": -138.0, "mean_absolute_difference_as_percent_of_the_mean_size": 14.0, "mean_absolute_difference_in_changes_between_members_as_percent_of_their_mean_size": 21.6}}}, {"quantity": "the film's gap, in eV", "methods_and_checks": ["Single points, in VASP unless another code is named, on r²SCAN+rVV10 structures that the learned potential PET-MAD searched, at 0 K with static nuclei. One-shot HSE06 is HSE06's energy and levels on r²SCAN+rVV10's orbitals, without self-consistency. The crystals' ionisation energies in HSE06, one-shot or self-consistent, against 9 from photoemission on oxides and GaN: 7% off on average (our mark is 10%), and 3 are too large in size; the changes between them are 71% off (mark 50%), and 24 of 27 go the right way. This missed our marks. A search with twice the effort, from another seed, found a lower form, by over 0.02 J/m², in 0 of 40 bare films that keep their phase. The largest gain was 0.00 J/m², or 0% of their mean surface energy. The records give the forms so found, but a film with no such start may have missed as much. One-shot gaps are wider than self-consistent ones by 10% in TiO2, 32% in CeO2, and within 5% of them in our other compounds that had both."], "members": [{"member": "at its crystal's own lattice", "note": "A film that we count as having left this phase is 0.41 J/m² lower in r²SCAN+rVV10. Any faces with which it leaves its phase are passed over, so its faces needn't be those that it has at other thicknesses.", "r²SCAN+rVV10": 4.31, "one-shot HSE06": 5.49, "HSE06": 5.39}, {"member": "with its lattice free", "note": "It isn't the lowest form, as even at the crystal's own lattice a film that we count as having left this phase lies 0.38 J/m² lower in r²SCAN+rVV10.", "r²SCAN+rVV10": 4.26, "one-shot HSE06": 5.45, "HSE06": 5.33}], "agreement": {"margin": 0.05, "all methods": {"on_each_member's_sign": {"agree": 2, "disagree": 0}, "on_each_pair's_order": {"agree": 0, "disagree": 0, "too_close_to_tell": 1}}, "one-shot HSE06 against r²SCAN+rVV10": {"on_each_member's_sign": {"agree": 2, "disagree": 0}, "on_each_pair's_order": {"agree": 0, "disagree": 0, "too_close_to_tell": 1}, "mean_difference": 1.19, "mean_absolute_difference_as_percent_of_the_mean_size": 27.7, "mean_absolute_difference_in_changes_between_members_as_percent_of_their_mean_size": null}, "HSE06 against r²SCAN+rVV10": {"on_each_member's_sign": {"agree": 2, "disagree": 0}, "on_each_pair's_order": {"agree": 0, "disagree": 0, "too_close_to_tell": 1}, "mean_difference": 1.08, "mean_absolute_difference_as_percent_of_the_mean_size": 25.1, "mean_absolute_difference_in_changes_between_members_as_percent_of_their_mean_size": null}}}, {"quantity": "the crystal's ionisation energy through the film's faces, as their mean, in eV", "methods_and_checks": ["Single points, in VASP unless another code is named, on r²SCAN+rVV10 structures that the learned potential PET-MAD searched, at 0 K with static nuclei. One-shot HSE06 is HSE06's energy and levels on r²SCAN+rVV10's orbitals, without self-consistency. The crystals' ionisation energies in HSE06, one-shot or self-consistent, against 9 from photoemission on oxides and GaN: 7% off on average (our mark is 10%), and 3 are too large in size; the changes between them are 71% off (mark 50%), and 24 of 27 go the right way. This missed our marks. A search with twice the effort, from another seed, found a lower form, by over 0.02 J/m², in 0 of 40 bare films that keep their phase. The largest gain was 0.00 J/m², or 0% of their mean surface energy. The records give the forms so found, but a film with no such start may have missed as much. One-shot gaps are wider than self-consistent ones by 10% in TiO2, 32% in CeO2, and within 5% of them in our other compounds that had both."], "members": [{"member": "at its crystal's own lattice", "note": "A film that we count as having left this phase is 0.41 J/m² lower in r²SCAN+rVV10. Any faces with which it leaves its phase are passed over, so its faces needn't be those that it has at other thicknesses.", "r²SCAN+rVV10": 7.85, "one-shot HSE06": 8.6, "HSE06": 8.6}, {"member": "with its lattice free", "note": "It isn't the lowest form, as even at the crystal's own lattice a film that we count as having left this phase lies 0.38 J/m² lower in r²SCAN+rVV10.", "r²SCAN+rVV10": 7.99, "one-shot HSE06": 8.75, "HSE06": 8.75}], "agreement": {"margin": 0.05, "all methods": {"on_each_member's_sign": {"agree": 2, "disagree": 0}, "on_each_pair's_order": {"agree": 1, "disagree": 0}}, "one-shot HSE06 against r²SCAN+rVV10": {"on_each_member's_sign": {"agree": 2, "disagree": 0}, "on_each_pair's_order": {"agree": 1, "disagree": 0}, "mean_difference": 0.755, "mean_absolute_difference_as_percent_of_the_mean_size": 9.5, "mean_absolute_difference_in_changes_between_members_as_percent_of_their_mean_size": 7.1}, "HSE06 against r²SCAN+rVV10": {"on_each_member's_sign": {"agree": 2, "disagree": 0}, "on_each_pair's_order": {"agree": 1, "disagree": 0}, "mean_difference": 0.755, "mean_absolute_difference_as_percent_of_the_mean_size": 9.5, "mean_absolute_difference_in_changes_between_members_as_percent_of_their_mean_size": 7.1}}}, {"quantity": "the polar shift in the film's middle, as a percentage of the crystal's", "methods_and_checks": ["Single points, in VASP unless another code is named, on r²SCAN+rVV10 structures that the learned potential PET-MAD searched, at 0 K with static nuclei. One-shot HSE06 is HSE06's energy and levels on r²SCAN+rVV10's orbitals, without self-consistency. It hasn't been checked against measurements. A search with twice the effort, from another seed, found a lower form, by over 0.02 J/m², in 0 of 40 bare films that keep their phase. The largest gain was 0.00 J/m², or 0% of their mean surface energy. The records give the forms so found, but a film with no such start may have missed as much."], "members": [{"member": "at its crystal's own lattice", "note": "A film that we count as having left this phase is 0.41 J/m² lower in r²SCAN+rVV10. Any faces with which it leaves its phase are passed over, so its faces needn't be those that it has at other thicknesses.", "r²SCAN+rVV10": 108.0}, {"member": "with its lattice free", "note": "It isn't the lowest form, as even at the crystal's own lattice a film that we count as having left this phase lies 0.38 J/m² lower in r²SCAN+rVV10.", "r²SCAN+rVV10": 104.0}]}]}